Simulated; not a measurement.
{"formula": "Gd(SH)S", "space_group": "P2_1/m", "property": "band gap", "method": {"name": "HSE06, without phonons or spin–orbit coupling", "program": "dft", "known_error": "In our tests on 150 semiconductors to which it gave 1 to 4 eV, HSE06 missed the measured gap by 0.3 eV on average, and was up to about 1 eV too narrow in ionic ones."}, "notes": ["Whether the gap is direct is judged in the zone of the magnetic cell, which is twice as large as the crystal's primitive cell and folds its bands.", "HSE06 with spin–orbit coupling isn't set up here for magnets.", "The remaining notes are on the crystal's structure and ground state.", "r²SCAN can choose the wrong magnetic order, or give one to a crystal that really has none."], "structure": {"cell": {"a": 5.419, "b": 4.239, "c": 7.278, "beta": 109.23}, "sites": [["Gd", "2e", 0.1698, 0.25, 0.3178], ["H", "2e", 0.506, 0.25, 0.9236], ["S", "2e", 0.7218, 0.25, 0.4265], ["S", "2e", 0.7597, 0.25, 0.9392]], "relaxed_in": "r²SCAN", "starting_structure": "a calculated one, made by putting other elements into a structure from the Materials Project or the Crystallography Open Database and relaxing it with the learned potential PET-OMat"}, "values": {"band_gap_eV": 3.09, "gap_type": "direct", "least_direct_gap_eV": 3.09, "band_gap_with_spin_orbit_eV": null}, "ground_state": {"method": "r²SCAN", "program": "dft", "energy_above_hull_meV_per_atom": 0, "band_gap_eV": 2.46, "magnetic_order": "antiferromagnetic"}, "run_times": {"this_property": ["HSE06 single point with band energies (16 atoms, 3×3×3 k-mesh, bands at 8 k-points, spin-polarised): 34 s on 16 vCPUs (AMD EPYC)."]}}